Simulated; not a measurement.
{"what": "The passage of one Co atom through graphene with a Stone–Wales defect.", "series": ["Metals through graphene with a Stone–Wales defect (the metal changes)", "Co through openings in graphene (the opening changes)", "Co through sheets with a Stone–Wales defect (the sheet changes)"], "method": "Plane-wave PAW DFT in our DFT code, with a smooth cutoff about 510 eV, Gaussian smearing of 0.05 eV, a dipole correction and a search for lower electronic states at each minimum and top. Structures, and every value that names no other method, are from r²SCAN+rVV10 on a shifted 2×2 k-mesh, at its own lattice constant. The values of HSE06+rVV10, rev-vdW-DF2, RPBE are single points at those structures, and not their own minima or saddles. HSE06's rVV10 has our DFT code's own fitted damping. RPBE has no dispersion. Each value under energies includes the change that r²SCAN+rVV10 gave on a shifted 4×4 k-mesh. The periodic cell is neutral, with one guest, and the sheet free-standing, with no substrate, metal film or field. Energies are static, with no zero-point or thermal terms, and with collinear spin and no spin–orbit coupling.", "search": "The learned potential PET-MAD-S 1.6 proposed the structures: it dropped the atom on up to ten spots of each face (or of one, where they're alike) and put it at 16 random places in the sheet, all within 2.5 Å of the defect's middle, and relaxed 14 ways through, of which 2 had their minima relaxed in DFT. The minima and tops given here were then relaxed in r²SCAN+rVV10, with every atom free and the cell fixed, the tops by a climbing elastic band. The atom was also dropped into the widest channel in r²SCAN+rVV10 itself. The path is the lowest over all those hops, which may be joined through copies by symmetry. Hops that looked far lower than the highest weren't climbed. No path was tried on which the atom stays behind in place of one of the sheet's, so a lower route may exist. The landings and the path were chosen on the coarser k-mesh. In choosing the deepest minimum, three more within 0.15 eV of the lowest were also compared on the finer one.", "lab_check": "The barriers are unchecked, as we found no measured one for a metal's passage through a known opening. Against related measurements, mostly on supported sheets or bulk crystals, r²SCAN+rVV10 missed two of our marks. Taking a top under the free atom's energy plus 0.3 eV as passable, it gave 4 of 5 reported outcomes (3 of them inferred with DFT's help), but not the only one that was blocked, Au at bilayer silica. For K on graphene it gave a binding 46% (0.46 eV) stronger, and a height just over 7% lower, than those on graphite, against marks of 25% and 7%. It met our marks on 6 bond lengths in graphene's holes (1.2% off on average; 4 are EXAFS fits of N-doped carbon powders) and on adatoms' sites and magnetism (5 of 6 right, but not Co's site).", "known_errors": "The search can miss a lower path or minimum. A second one, with other random starts and twice the effort, moved 5 of 58 random cases' barriers by over 0.1 eV: one down by 0.4 eV (53%), and four up by 8 to 14%. Another learned potential led DFT to a barrier over 0.1 eV lower in 2 of 27 (by 4 to 5%), and to such a deeper minimum in 1 of 28 (by 7% of its binding). Cells about twice as large moved 10 barriers by 0.05 eV on average (1.5% of their mean, but 45% of the smallest), and their binding energies by up to 7%, though the cases that depend most on the k-mesh weren't among them. In 4 cases VASP, on the same structures, differed by up to 0.02 eV in the barrier (at most 8%) and up to 0.13 eV in the binding energy (29% of that one).", "definitions": "A minimum counts if the guest has pulled none of the sheet's atoms from its place and lies within 3.3 Å of the defect's axis, or else only where no other was found. A landing is the lowest such one that an atom dropped from that side relaxed into, which can lie within the sheet, or at which the proposed paths stopped at over 0.5 Å from the middle on that side, if the way from there has the same top. A barrier is the path's top over that landing, so it leaves out the energy to get away again afterwards. The binding energy is the free atom's and the empty sheet's, less that of the deepest minimum that counts, which needn't lie on the path. A height is over the sheet's middle plane, as that lies about the atom. The solid metal is hcp Co.", "empty_sheet": {"cell": "C72", "unstrained_lattice_constant_A": 2.455, "faces_are_alike": true, "widest_straight_channel_radius_to_the_nuclei_A": 1.5, "buckling_A": 1.22, "cell_moment_muB": {"r²SCAN+rVV10": 0.0, "HSE06+rVV10": 0.0, "rev-vdW-DF2": 0.0, "RPBE": 0.0}, "work_function_of_the_upper_face_eV": 4.31, "about": "This is the lowest form that was found from starts near the plain cut. One whose atoms have hopped to other sites could be lower.", "largest_move_as_the_opening_relaxed_A": 0.65}, "free_atom_moment_muB": {"r²SCAN+rVV10": 3.0, "HSE06+rVV10": 3.0, "rev-vdW-DF2": 3.0, "RPBE": 3.0}, "energies": {"barrier_from_above_eV": {"r²SCAN+rVV10": 2.48, "HSE06+rVV10": 3.29, "rev-vdW-DF2": 2.43, "RPBE": 2.56}, "binding_energy_eV": {"r²SCAN+rVV10": 1.29, "HSE06+rVV10": 0.65, "rev-vdW-DF2": 1.71, "RPBE": 0.93}, "top_over_the_free_atom_eV": {"r²SCAN+rVV10": 1.19, "HSE06+rVV10": 2.64, "rev-vdW-DF2": 0.72, "RPBE": 1.62}, "deepest_minimum_over_the_solid_metal_eV": {"r²SCAN+rVV10": 3.61}, "top_over_the_solid_metal_eV": {"r²SCAN+rVV10": 6.08}, "deepest_minimum_over_an_adatom_on_the_perfect_sheet_eV": {"r²SCAN+rVV10": -0.46, "HSE06+rVV10": -0.38, "rev-vdW-DF2": -0.93, "RPBE": -0.8}, "top_over_an_adatom_on_the_perfect_sheet_eV": {"r²SCAN+rVV10": 2.01, "HSE06+rVV10": 2.91, "rev-vdW-DF2": 1.5, "RPBE": 1.76}}, "agreement": {"barrier_from_above": "The 4 functionals span 0.86 eV (35% of r²SCAN+rVV10's value), and agree on the sign.", "binding_energy": "The 4 functionals span 1.06 eV (82% of r²SCAN+rVV10's value), and agree on the sign.", "top_over_the_free_atom": "The 4 functionals span 1.92 eV (161% of r²SCAN+rVV10's value), and agree on the sign."}, "rates": {"about": "log₁₀ of the passages a second of an atom at the upper landing, by Arrhenius's law with an assumed, and not calculated, attempt frequency of 10¹³ per second. It leaves out getting away on the far side, and the atom's leaving by easier ways.", "at_100_C": {"r²SCAN+rVV10": -20.5, "HSE06+rVV10": -31.4, "rev-vdW-DF2": -19.8, "RPBE": -21.6, "spread_in_decades": 11.6}, "at_400_C": {"r²SCAN+rVV10": -5.6, "HSE06+rVV10": -11.6, "rev-vdW-DF2": -5.2, "RPBE": -6.2, "spread_in_decades": 6.4}}, "landing_from_above": {"height_A": 1.49, "nearest_neighbours_A": {"C": [1.85, 2.07, 2.07, 2.1]}, "guest_hirshfeld_moment_muB": 1.18, "guest_bader_charge_e": 0.67, "largest_move_of_a_sheet_atom_A": 0.42, "cell_moment_muB": {"r²SCAN+rVV10": 1.0, "HSE06+rVV10": 1.0, "rev-vdW-DF2": 1.0, "RPBE": 1.0}, "work_function_of_the_upper_face_eV": 3.89}, "top_of_the_path": {"height_A": -0.93, "nearest_neighbours_A": {"C": [1.8, 1.85, 1.88, 1.93]}, "guest_hirshfeld_moment_muB": 0.05, "guest_bader_charge_e": 0.72, "sheet_bonds_opened": ["C–C from 1.47 to 2.42 Å"], "largest_move_of_a_sheet_atom_A": 1.48, "cell_moment_muB": {"r²SCAN+rVV10": 1.0, "HSE06+rVV10": 1.0, "rev-vdW-DF2": 1.0, "RPBE": 1.0}, "work_function_of_the_upper_face_eV": 4.41, "energy_of_bending_the_sheet_alone_eV": 6.69}, "path": {"about": "From above to below, in r²SCAN+rVV10, without the finer mesh. Energies count from the landing from above, and the images' include the smearing's entropy.", "steps": [{"minimum_eV": 0.0, "height_A": 1.49, "nearest_neighbours_A": {"C": [1.85, 2.07, 2.07, 2.1]}}, {"hop": "climbed", "top_eV": 0.18, "images_height_A": [1.49, 1.66, 1.87, 1.67, 1.55], "images_eV": [0.0, 0.07, 0.19, 0.09, 0.05], "images_cell_moment_muB": [1.0, 1.0, 1.0, 1.0, 1.0]}, {"minimum_eV": 0.05, "height_A": 1.55, "nearest_neighbours_A": {"C": [2.04, 2.07, 2.1, 2.17]}}, {"hop": "climbed", "top_eV": 1.7, "images_height_A": [1.55, 1.66, 2.09, 1.81, 1.24, 0.98, 0.98], "images_eV": [0.05, 0.15, 0.41, 0.96, 1.7, 0.89, 0.86], "images_cell_moment_muB": [1.0, 1.0, 1.0, 1.0, 1.0, 1.0, 1.0]}, {"minimum_eV": 0.86, "height_A": 0.98, "nearest_neighbours_A": {"C": [1.8, 1.8, 1.84, 1.84]}}, {"hop": "climbed", "top_eV": 2.16, "images_height_A": [0.98, 0.97, 0.91, 0.4, -0.25], "images_eV": [0.86, 0.81, 1.29, 2.16, 1.68], "images_cell_moment_muB": [1.0, 1.0, 3.0, 1.0, 1.0]}, {"minimum_eV": 1.68, "height_A": -0.25, "nearest_neighbours_A": {"C": [1.81, 1.81, 1.93, 1.93, 2.2, 2.2]}}, {"hop": "climbed", "top_eV": 2.49, "images_height_A": [-0.25, -0.55, -0.93, -1.49, -1.48, -1.55], "images_eV": [1.68, 1.81, 2.49, 0.3, 0.14, 0.05], "images_cell_moment_muB": [1.0, 1.0, 1.0, 1.0, 1.0, 1.0]}, {"minimum_eV": 0.05, "height_A": -1.55, "nearest_neighbours_A": {"C": [2.04, 2.07, 2.1, 2.17]}}, {"hop": "a copy of another by symmetry", "top_eV": 0.18, "images_height_A": [-1.55, -1.67, -1.87, -1.66, -1.49], "images_eV": [0.05, 0.09, 0.19, 0.07, 0.0], "images_cell_moment_muB": [1.0, 1.0, 1.0, 1.0, 1.0]}, {"minimum_eV": 0.0, "height_A": -1.49, "nearest_neighbours_A": {"C": [1.85, 2.07, 2.07, 2.1]}}], "crosses_this_far_from_the_axis_A": 0.2, "higher_paths_tops_eV": [2.89]}, "structures": {"about": "Cartesian positions in Å, from r²SCAN+rVV10, of the guest and of 24 of the sheet's atoms about its way.", "cell": [[14.728, 0.0, 0.0], [-7.364, 12.755, 0.0], [0.0, 0.0, 14.0]], "empty": ["C -0.31 -0.54 -0.22", "C 0.31 0.54 0.22", "C -1.68 2.41 0.21", "C -0.36 1.84 0.38", "C -1.77 3.87 0.25", "C 1.77 -3.87 -0.25", "C 0.36 -1.84 -0.38", "C 1.68 -2.41 -0.21", "C 1.77 0.61 0.38", "C 2.93 -0.25 0.21", "C 0.72 2.67 0.61", "C 1.95 1.96 0.61", "C 0.66 4.04 0.56", "C 2.92 -1.69 0.00", "C 4.24 0.40 0.25", "C 3.17 2.60 0.56", "C -4.24 -0.40 -0.25", "C -3.17 -2.60 -0.55", "C -2.93 0.25 -0.21", "C -1.77 -0.61 -0.38", "C -2.92 1.69 0.00", "C -0.66 -4.04 -0.55", "C -1.95 -1.96 -0.61", "C -0.72 -2.67 -0.61"], "landing_from_above": ["Co -0.66 -1.14 1.06", "C -0.28 -0.48 -0.63", "C 0.29 0.51 0.16", "C -1.69 2.41 0.11", "C -0.38 1.82 0.31", "C -1.77 3.87 0.19", "C 1.78 -3.87 -0.32", "C 0.39 -1.82 -0.59", "C 1.72 -2.42 -0.38", "C 1.76 0.59 0.31", "C 2.93 -0.25 0.11", "C 0.70 2.64 0.60", "C 1.94 1.93 0.60", "C 0.65 4.02 0.58", "C 2.94 -1.69 -0.14", "C 4.23 0.40 0.19", "C 3.16 2.57 0.58", "C -4.24 -0.39 -0.32", "C -3.17 -2.60 -0.41", "C -2.96 0.28 -0.38", "C -1.77 -0.57 -0.59", "C -2.93 1.70 -0.14", "C -0.66 -4.04 -0.41", "C -1.95 -1.96 -0.57", "C -0.72 -2.67 -0.57"], "top_of_the_path": ["Co -0.21 0.09 -0.45", "C 0.07 -0.76 1.20", "C 0.61 0.49 1.24", "C -1.77 2.44 0.27", "C -0.46 1.78 0.26", "C -1.81 3.87 0.15", "C 1.81 -3.90 0.14", "C 0.45 -1.93 0.52", "C 1.77 -2.50 0.40", "C 1.86 0.61 0.54", "C 3.01 -0.27 0.43", "C 0.68 2.57 -0.04", "C 1.91 1.91 -0.02", "C 0.63 3.96 -0.18", "C 2.99 -1.72 0.45", "C 4.26 0.39 0.15", "C 3.12 2.54 -0.24", "C -4.31 -0.38 -0.01", "C -3.13 -2.52 -0.25", "C -3.06 0.32 0.03", "C -1.90 -0.44 -0.16", "C -3.02 1.75 0.17", "C -0.64 -3.95 -0.22", "C -1.91 -1.84 -0.16", "C -0.68 -2.58 -0.03"]}, "run_times": ["relaxation with r²SCAN+rVV10 in our DFT code (2 atoms): 4 s on 8 vCPUs (AMD EPYC).", "starting structures, relaxed by the learned potential PET-MAD-S 1.6 (72 atoms): 119 s on 4 vCPUs (AMD EPYC).", "r²SCAN+rVV10 relaxations in our DFT code, with searches for lower electronic states, 14 runs (72 to 73 atoms): 77 to 745 s each on 16 vCPUs (AMD EPYC).", "a search for resting places and paths, by the learned potential PET-MAD-S 1.6 (73 atoms): 1,359 s on 8 vCPUs (AMD EPYC).", "r²SCAN+rVV10 climbing elastic band in our DFT code, with a search for lower electronic states at its top, 6 runs (73 atoms): 1,008 to 3,574 s each on 16 vCPUs (AMD EPYC, Intel Xeon).", "single points in our DFT code, with searches for lower electronic states, by r²SCAN+rVV10, rev-vdW-DF2, RPBE, 7 runs (1 to 73 atoms): 174 to 1,259 s each on 16 vCPUs (AMD EPYC, Intel Xeon 6975P-C).", "HSE06+rVV10 single point in our DFT code, started from r²SCAN+rVV10's, with searches for lower electronic states, 4 runs (1 to 73 atoms): 29 to 39 s each on one H200.", "single points in our DFT code, with searches for lower electronic states, by r²SCAN+rVV10 (72 atoms): 220 s on 16 vCPUs (AMD EPYC).", "r²SCAN+rVV10 relaxation of the solid metal in our DFT code (2 atoms): 12 s on 8 vCPUs (AMD EPYC)."]}